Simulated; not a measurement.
{"material": "amorphous Ge₄₅Sb₁₁Se₂₉Te₁₅", "family": "selector and phase-change alloys", "design": {"base": "Ge", "second": "Sb", "second_percent": 11, "third": "Se", "third_percent": 29, "fourth": "Te", "fourth_percent": 15}, "nominal_atomic_percent": {"Ge": 45.0, "Sb": 11.0, "Se": 29.0, "Te": 15.0}, "method": "One cell of this glass, which learned potentials quenched from the melt and DFT then relaxed. One cell's values scatter about the glass's. The melts were cooled under a load, which was chosen to bring six trial glasses near their measured densities. So fast a quench leaves more disorder than a real glass has, and the composition may really crystallise or unmix. VASP then calculated the cells in r²SCAN+rVV10 at one k-point, without spin. A cell counts as relaxed if no force is over 0.15 eV/Å. A learned potential proposes how the ions follow a strain or a field, and directions in which it slides are pinned. That can leave one cell's modulus a fifth too high. The moduli are Voigt's averages, an upper bound. Neighbours are counted within 0.4 Å of the sum of their covalent radii but not across four-membered rings, and their means are over the atoms. The mean bond length averages each kind of bond's median. The formation energy is from the elements' crystals and molecules, whose runs had their own cutoff and k-meshes, with no correction. The electrons' responses are plain r²SCAN's. The spectrum is of independent electrons on a finer mesh, with the empty bands raised by HSE06's shift. Tauc's line is fitted where α is 100,000 to 400,000 per cm. The index is at 1550 nm, from that spectrum alone. The index leaves out the defects' absorption, below the Tauc gap or under 0.25 eV in r²SCAN. A nearly gapless cell's index can be a fifth from the others'.", "check_against_measurements": {"summary": "Against measurements on chalcogenide films and glasses, this method's mean error, and its root-mean-square error in a change, were: density 3% low and 4% (32 cases, and 1 with no value); Young's modulus 14% low and 20% (32 cases); index 7% high and 11% (18 cases); dielectric constant κ 4% high and 24% (8 cases, and 2 with no value); Tauc gap 22% low and 29% (27 cases). Over amorphous materials of all sorts, they were 1% high and 2% for 50 bond lengths, and 1% high and 13% for 53 coordination numbers. Between like materials the Tauc gap did no better than predicting no change. There were too few cases to judge dielectric constant κ. No formation energy or thermal conductivity was compared.", "properties": {"density": {"bar": "met", "least_change_taken_as_resolved": "10%"}, "Young's modulus": {"bar": "missed, with an error in a change of 20%, against a bar of 13% and 44% for predicting no change", "least_change_taken_as_resolved": "22%"}, "refractive index": {"bar": "missed, with an error in a change of 11%, against a bar of 3.5% and 22% for predicting no change", "least_change_taken_as_resolved": "13%"}, "mean bond length": {"bar": "missed, with an error in a change of 2.7% among films, against a bar of 2% and 22% for predicting no change", "least_change_taken_as_resolved": "4%"}, "mean coordination number": {"bar": "missed, with an error in a change of 13% (15% among films), against a bar of 10% and 69% for predicting no change", "least_change_taken_as_resolved": "17%"}}, "failed": {"Tauc gap, between like materials": "an error in a change of 29%, against a bar of 9% and 24% for predicting no change"}}, "atoms_in_the_cell": {"Ge": 46, "Sb": 12, "Se": 30, "Te": 15}, "density_g_per_cm3": 5.135, "youngs_modulus_gpa": 30.108, "mean_coordination": 3.029, "mean_bond_length_angstrom": 2.59, "formation_energy_ev_per_atom": -0.033, "bulk_modulus_gpa": 22.574, "shear_modulus_gpa": 11.782, "failures": [], "structure_from_the_learned_potential": {"cubic_cell_side_angstrom": 14.237, "positions_angstrom": {"Ge": [[9.983, 0.062, 12.544], [4.472, 8.255, 11.873], [4.671, 10.928, 3.04], [7.623, 4.213, 4.112], [12.325, 13.376, 2.116], [5.003, 1.407, 7.704], [7.048, 2.399, 10.801], [1.946, 7.49, 9.516], [8.725, 13.381, 2.202], [0.974, 3.096, 13.676], [10.362, 7.064, 8.273], [10.863, 14.117, 7.948], [10.552, 7.742, 12.861], [1.784, 4.63, 2.853], [11.176, 10.344, 7.922], [10.609, 1.516, 5.988], [11.744, 1.882, 12.671], [9.661, 11.759, 12.439], [13.259, 11.343, 8.861], [10.772, 10.004, 2.067], [8.315, 2.316, 2.61], [0.128, 9.845, 1.855], [7.203, 6.164, 12.06], [13.102, 10.641, 5.135], [5.882, 5.64, 3.029], [13.456, 6.059, 11.695], [2.757, 3.868, 10.137], [1.916, 4.517, 6.479], [10.856, 3.857, 13.99], [7.701, 7.65, 5.56], [11.077, 5.494, 12.113], [7.68, 13.046, 8.911], [1.162, 10.955, 7.777], [1.933, 2.375, 3.876], [0.528, 3.972, 11.403], [6.402, 12.854, 12.844], [7.844, 3.415, 6.472], [0.143, 4.81, 1.033], [5.33, 0.051, 2.074], [13.509, 10.004, 10.882], [6.364, 9.1, 3.158], [4.993, 12.508, 7.005], [3.021, 9.406, 0.297], [11.23, 9.863, 11.783], [3.32, 13.947, 10.17], [2.901, 9.736, 8.983]], "Sb": [[2.605, 10.332, 4.597], [14.224, 1.399, 5.432], [3.56, 2.382, 14.146], [7.618, 7.168, 1.583], [13.761, 0.898, 14.108], [0.643, 13.816, 11.796], [11.995, 1.659, 3.621], [14.039, 7.248, 14.083], [11.979, 4.341, 2.163], [13.533, 7.649, 9.541], [0.845, 11.044, 12.823], [3.515, 5.694, 8.3]], "Se": [[10.972, 8.654, 6.331], [1.282, 6.007, 4.714], [7.662, 11.572, 11.007], [5.763, 0.338, 9.973], [5.144, 8.131, 14.113], [10.469, 0.287, 0.831], [11.552, 7.383, 0.78], [10.557, 12.156, 3.514], [4.017, 11.584, 0.876], [9.331, 0.574, 9.708], [9.925, 9.269, 9.688], [2.4, 7.06, 11.842], [7.901, 6.792, 7.706], [7.826, 9.918, 4.906], [14.079, 3.428, 7.042], [3.87, 5.091, 1.716], [3.566, 3.056, 5.483], [7.709, 0.799, 13.022], [5.872, 2.264, 2.744], [2.68, 1.781, 8.888], [12.933, 13.66, 9.13], [5.943, 7.487, 10.25], [12.665, 8.895, 3.424], [8.304, 8.29, 12.823], [0.497, 9.131, 6.39], [0.616, 11.754, 3.482], [6.195, 3.583, 8.239], [9.832, 12.123, 7.087], [5.337, 7.356, 4.714], [3.124, 0.105, 12.668]], "Te": [[9.138, 4.956, 10.486], [8.336, 4.034, 0.365], [12.769, 2.652, 10.352], [3.654, 10.777, 11.268], [12.375, 11.256, 0.082], [9.257, 6.337, 3.892], [8.109, 11.405, 0.356], [5.919, 12.822, 4.329], [4.755, 3.868, 11.851], [10.348, 3.888, 7.05], [2.426, 8.253, 2.654], [2.312, 12.966, 6.591], [2.598, 0.452, 2.275], [4.911, 9.78, 7.359], [8.057, 0.87, 5.824]]}}, "structure_relaxed_by_dft": {"cubic_cell_side_angstrom": 14.322, "positions_angstrom": {"Ge": [[9.984, 0.136, 12.346], [4.55, 8.313, 11.916], [4.652, 10.983, 3.165], [7.638, 4.168, 4.146], [12.459, 13.645, 2.162], [5.024, 1.417, 7.749], [6.984, 2.399, 10.955], [1.969, 7.571, 9.59], [8.865, 13.446, 2.148], [0.969, 3.066, 13.681], [10.399, 6.967, 8.449], [11.01, 0.016, 8.186], [10.649, 7.824, 12.986], [1.808, 4.631, 2.789], [11.138, 10.406, 8.171], [10.8, 1.414, 5.924], [11.771, 1.936, 12.604], [9.746, 11.89, 12.359], [13.294, 11.344, 8.996], [10.947, 10.11, 2.142], [8.422, 2.302, 2.615], [0.137, 9.854, 1.91], [7.272, 6.174, 12.085], [12.935, 10.465, 5.411], [5.865, 5.61, 3.088], [13.573, 6.05, 11.763], [2.69, 3.86, 10.106], [1.879, 4.648, 6.422], [10.86, 3.879, 13.96], [7.761, 7.63, 5.604], [11.196, 5.584, 12.187], [7.72, 13.165, 8.969], [1.103, 11.005, 7.847], [1.996, 2.423, 3.862], [0.507, 3.943, 11.406], [6.502, 12.857, 12.972], [7.875, 3.375, 6.514], [0.196, 4.83, 0.91], [5.425, 0.021, 2.184], [13.599, 9.999, 10.994], [6.307, 9.095, 3.293], [4.879, 12.652, 7.073], [3.093, 9.567, 0.26], [11.385, 9.983, 12.06], [3.299, 14.057, 10.27], [2.914, 9.828, 9.024]], "Sb": [[2.466, 10.364, 4.58], [14.282, 1.519, 5.359], [3.539, 2.3, 14.16], [7.602, 7.167, 1.665], [13.77, 0.917, 14.113], [0.618, 13.937, 11.832], [12.166, 1.856, 3.448], [14.23, 7.284, 14.068], [12.109, 4.356, 1.974], [13.634, 7.647, 9.63], [0.778, 11.164, 12.939], [3.448, 5.749, 8.323]], "Se": [[11.084, 8.93, 6.365], [1.221, 6.067, 4.61], [7.72, 11.625, 11.046], [5.745, 0.386, 10.049], [5.216, 8.264, 14.157], [10.565, 0.309, 0.804], [11.737, 7.515, 0.77], [10.668, 12.279, 3.54], [4.207, 11.672, 0.949], [9.249, 0.657, 9.914], [9.984, 9.17, 9.855], [2.481, 7.082, 11.898], [7.954, 6.775, 7.75], [7.792, 9.926, 5.046], [14.161, 3.525, 7.026], [3.913, 5.161, 1.676], [3.58, 3.182, 5.52], [7.759, 0.772, 13.133], [5.936, 2.281, 2.793], [2.627, 1.765, 8.883], [12.954, 13.598, 9.549], [6.033, 7.563, 10.292], [12.722, 8.893, 3.492], [8.365, 8.26, 12.917], [0.458, 9.1, 6.545], [0.675, 11.806, 3.34], [6.231, 3.589, 8.297], [9.903, 12.284, 7.365], [5.372, 7.29, 4.874], [3.178, 14.311, 12.801]], "Te": [[9.312, 5.12, 10.44], [8.352, 4.004, 0.357], [12.816, 2.682, 10.27], [3.684, 10.792, 11.337], [12.484, 11.349, 0.047], [9.311, 6.383, 3.887], [8.331, 11.444, 0.247], [5.969, 12.861, 4.462], [4.627, 3.865, 11.882], [10.399, 3.91, 6.889], [2.519, 8.309, 2.574], [2.198, 13.016, 6.563], [2.659, 0.43, 2.337], [4.94, 9.931, 7.394], [8.139, 0.837, 5.961]]}}, "run_times": ["melt and quench on a learned NEP in LAMMPS, and an anneal on PET-MAD-S 1.6, 6 runs (97 to 103 atoms): 1,157 to 1,234 s each on 4 vCPUs (AMD EPYC).", "r²SCAN+rVV10 relaxation in VASP, 6 runs (97 to 103 atoms): 301 to 1,877 s each on 16 vCPUs (AMD EPYC, Intel Xeon).", "r²SCAN response to a field in VASP, 4 runs (97 to 103 atoms): 1,417 to 3,755 s each on 16 vCPUs (AMD EPYC, Intel Xeon).", "r²SCAN+rVV10 force constants in VASP, 4 runs (97 to 103 atoms): 462 to 606 s each on 16 vCPUs (AMD EPYC).", "r²SCAN+rVV10 elastic constants in VASP, 6 runs (97 to 103 atoms): 677 to 1,508 s each on 16 vCPUs (AMD EPYC).", "HSE06 levels in VASP, 4 runs (97 to 103 atoms): 218 to 315 s each on 16 vCPUs (AMD EPYC).", "r²SCAN optical spectrum in VASP, 4 runs (97 to 103 atoms): 414 to 729 s each on 16 vCPUs (AMD EPYC, Intel Xeon)."]}